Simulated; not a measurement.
{"formula": "La2Au6Ga", "space_group": "P-3m1", "property": "Mössbauer parameters", "of": {"nucleus": "197Au"}, "method": {"name": "r²SCAN", "program": "dft", "known_error": "Those of linear gold(I) were 11 to 38% too small, and those of square-planar gold(III) up to 1.9 mm/s off, most of all where the measured one is near zero."}, "notes": ["Spin–orbit coupling is left out, which can move the gradients at and beside Au. In our tests it moved some heavy elements' by next to nothing, and Bi's in Bi₂Se₃ by over half.", "The line was fitted to shifts from −1.47 to +2.45 mm/s, so one outside that range may be further off."], "structure": {"cell": {"a": 6.339, "c": 5.609}, "sites": [["La", "2d", "1/3", "2/3", 0.1715], ["Au", "6i", 0.18, 0.82, 0.6879], ["Ga", "1a", 0, 0, 0]], "relaxed_in": "r²SCAN", "starting_structure": "a calculated one from the Alexandria database"}, "values": {"sites": {"Au": {"isomer_shift_mm_per_s": null, "quadrupole_splitting_mm_per_s": -1.02, "Vzz_1e21_V_per_m2": -9.08, "asymmetry": 0.59, "Vzz_axis": "at 25° to its shortest bond (to Ga)"}}}, "ground_state": {"method": "r²SCAN", "program": "dft", "energy_above_hull_meV_per_atom": 49, "magnetic_order": "none"}, "notes_on_the_results": {"notes": ["The parameters are for atoms at rest. Velocities are for the γ ray of 77.3 keV. The splitting has the sign of eQVzz, for the ground level's tabulated quadrupole moment Q of +547 mb (Stone, IAEA, INDC(NDS)-0833, 2021).", "At Au the isomer shift comes out as +4.57 mm/s.", "By Löwdin's projections in the DFT code, Au's d orbitals hold 9.66 electrons, and dxy + dx²−y² − (dxz + dyz)/2 − dz² is −0.01, with z along the axis of Vzz. These counts move charge from anions to cations, so they compare only between sites with like neighbours, and to about 0.03 electron. A positive imbalance makes Vzz more positive, but uneven p orbitals, which aren't counted, often outweigh it.", "The isomer shift is against a source in Pt, from the density at the nucleus by a straight line that is fitted to the measured shifts of 12 sites. It misses those by nearly a fifth of their range, so the shift isn't given as a value."]}, "run_times": {"this_property": ["r²SCAN single point with electric field gradients (9 atoms, 2,535 k-points): 45 s on 4 vCPUs (AMD EPYC).", "r²SCAN single point with electric field gradients on a coarser k-mesh as a check (9 atoms, 1,152 k-points): 59 s on 4 vCPUs (Intel Xeon).", "r²SCAN single point (9 atoms, 576 k-points): 42 s on 4 vCPUs (AMD EPYC).", "Together these used 9.7 vCPU-minutes."]}}